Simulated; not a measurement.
{"formula": "K6U5V2O23", "space_group": "P2_1/c", "property": "Bader charges", "method": {"name": "r²SCAN, with Bader's analysis of the density", "program": "our DFT code", "known_error": "In our tests on over 100 crystals, our DFT code's and VASP's mean charges of an element differed by 0.01 e in the median, and by about 0.3 e at most, in perchlorates, where our DFT code's match a calculation with all the electrons."}, "notes": ["Sites are numbered by element in the order of the structure's list, and are given only where an element's atoms differ by 0.05 e or more.", "A Bader charge is not an oxidation state: in a salt it's usually smaller, and in an alloy it also counts how the atoms share the space.", "Our own script averages the atoms' charges, and gives any maximum of the density on a bond between two like atoms of a non-metal or metalloid to those atoms.", "The values leave out spin–orbit coupling.", "The remaining notes are on the crystal's structure and ground state.", "Where empty 5f levels set the gap, that in r²SCAN can be far narrower than a hybrid functional's, and we haven't tested it against measurement.", "With spin–orbit coupling a gap in r²SCAN is usually too narrow, so it needn't be nearer the real one than the gap without."], "caution": "The crystal's structure or ground state is in some doubt; see the notes after the results.", "values": {"mean_charges_e": {"K": 0.89, "U": 3.03, "V": 2.25, "O": -1.09}, "charges_of_unlike_sites_e": {"U1": 3.01, "U2": 3.02, "U3": 3.06, "O1": -1.15, "O2": -1.18, "O3": -1.18, "O4": -1.01, "O5": -1.03, "O6": -1.07, "O7": -1.14, "O8": -1.13, "O9": -1.04, "O10": -1.05, "O11": -1.02, "O12": -1.05}, "mean_basin_volumes_Å3": {"K": 20.2, "U": 14.4, "V": 7.8, "O": 16.9}}, "structure": {"cell": {"a": 6.925, "b": 24.892, "c": 7.17, "beta": 99.08}, "sites": [["K", "4e", 0.2844, 0.2035, 0.7264], ["K", "4e", 0.3678, 0.1134, 0.2304], ["K", "4e", 0.454, 0.0386, 0.7342], ["U", "2a", 0, 0, 0], ["U", "4e", 0.0923, 0.5816, 0.0147], ["U", "4e", 0.1555, 0.6425, 0.5293], ["V", "4e", 0.2865, 0.7032, 0.0468], ["O", "2c", 0, 0, 0.5], ["O", "4e", 0.0618, 0.5712, 0.3266], ["O", "4e", 0.0978, 0.5679, 0.7], ["O", "4e", 0.103, 0.1608, 0.9982], ["O", "4e", 0.1617, 0.1071, 0.5348], ["O", "4e", 0.191, 0.7342, 0.5386], ["O", "4e", 0.1898, 0.664, 0.8522], ["O", "4e", 0.21, 0.6623, 0.218], ["O", "4e", 0.2595, 0.0215, 0.0258], ["O", "4e", 0.351, 0.5592, 0.0611], ["O", "4e", 0.4196, 0.6285, 0.5698], ["O", "4e", 0.4712, 0.2069, 0.4245]], "relaxed_in": "r²SCAN", "starting_structure": "a measured one from the Crystallography Open Database"}, "ground_state": {"method": "r²SCAN", "program": "our DFT code", "energy_above_hull_meV_per_atom": 0, "magnetic_order": "none"}, "notes_on_the_results": {"notes": ["The basins leave out 2% of the cell, where the density is under 0.001 electrons per bohr³.", "The remaining notes are on the crystal's structure and ground state.", "The ground state's band edges weren't searched for again with spin–orbit coupling, so its gap with that may be too wide."]}, "run_times": {"this_property": ["Our DFT code, r²SCAN single point with Bader charges (72 atoms, 32 k-points): 4.4 min on 16 vCPUs (Intel Xeon)."]}}